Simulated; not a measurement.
{"formula": "YZrCu", "space_group": "P4/nmm", "property": "optical response and colour of a metal", "method": {"name": "r²SCAN", "program": "dft", "known_error": "In our tests on 21 metals, its reflectance near 633 nm missed the measured one by 4 percentage points in the median, but by 19 to 28 in copper, TiN and AuAl₂, and in an earlier test by 38 in VN."}, "notes": ["The spectrum is that of independent particles, without local fields or spin–orbit coupling. The free electrons' damping isn't calculated, but taken as 0.1 eV. The transitions between bands are smeared by 0.1 eV, and their lifetimes, which would smooth peaks and dips, are left out.", "A reflectance is a flat surface's at normal incidence, and the colour is that of its mirror reflection in daylight. They and ε are means over polarisations. The film is free-standing and has that mean ε, and the sunlight is AM1.5G. The sphere is far smaller than the wavelength, and a value for a range is a mean over photon energy. The dip is the lowest clear local minimum from 390 to 750 nm, and its place is only rough.", "r²SCAN puts the filled d bands of Cu too high, so any transitions from them begin too low, in a true metal by some tenths of an eV.", "The lowest plasmon is taken as the first energy at which ε₁ rises through zero with an ε₂ under 2, or under 5 if that zero is sharp. The strongest peak of energy loss can lie far higher."], "structure": {"origin_choice": 2, "cell": {"a": 4.489, "c": 6.735}, "sites": [["Y", "2c", 0.25, 0.25, 0.3744], ["Zr", "2a", 0.75, 0.25, 0], ["Cu", "2c", 0.25, 0.25, 0.7747]], "relaxed_in": "r²SCAN", "starting_structure": "a calculated one from the Alexandria database"}, "values": {"unscreened_plasma_energy_of_free_electrons_eV": 2.08, "least_unscreened_plasma_energy_over_polarisations_eV": 1.72, "polarisation_of_plasmon_and_onset": "across c", "lowest_plasmon_eV": 6.59, "interband_onset_eV": null, "reflectance_percent": {"450 nm": 48, "550 nm": 52, "633 nm": 58, "650 nm": 57}, "permittivity_at_633_nm": {"ε1": -6.3, "ε2": 22}, "dip_in_reflectance": {"wavelength_nm": 480, "reflectance_percent": 45}, "interband_ε2": {"0.5 eV": 62, "0.75 eV": 34, "1 eV": 26, "1.25 eV": 28, "1.5 eV": 28, "2 eV": 20, "3 eV": 12, "5 eV": 7.5}, "plasmonic_quality_−ε1/ε2_at_633_nm": 0.29, "colour_CIELAB": {"L*": 77, "a*": 5, "b*": 5, "C*": 6}, "sunlight_absorbed_by_an_opaque_piece_percent": 45, "daylight_through_a_10_nm_film_percent": 30, "width_of_hyperbolic_range_eV": 0.0, "absorption_of_a_small_sphere_in_water_um2_per_um3": {"400 to 700 nm": 17, "700 to 1350 nm": 5.2}, "mean_interband_ε2_from_800_to_2500_nm": 33}, "ground_state": {"method": "r²SCAN", "program": "dft", "energy_above_hull_meV_per_atom": 57, "magnetic_order": "none"}, "notes_on_the_results": {"notes": ["The free electrons' plasma energy is 2.08 eV (2.2 across c and 1.7 along c). The plasmon is given for light polarised across c, where the crystal conducts best. That polarisation's ε₁ first rises through zero at 0.93 eV, but with an ε₂ of 26 that is too damped to count as a plasmon. The lowest zero that is sharp, or has little loss, is the plasmon at 6.59 eV. By axis, the lowest plasmons are: 6.59 eV (a zero at 0.93 eV is too damped) across c and none under 8 eV (a zero at 4.91 eV is too damped) along c.", "For light polarised across c, the ε₂ of the transitions between bands is already over 1 at 0.3 eV, the lowest energy that is looked at, so no onset is given. A clear window, in which it stays under 1 just above the plasmon, is looked for only where the plasmon lies under 5 eV.", "At 633 nm, by axis, ε is −1.1 + 15i across c and −17 + 36i along c. Depending on the polarisation, it reflects 51% across c and 71% along c, a contrast of 20 points.", "The absorption of a small sphere of it in water has no strong, clear peak between 0.5 and 5 eV, but rises to 64 μm² per μm³ by 5 eV. The sphere's plasmon needs ε₁ near −3.5 and a small ε₂.", "From 2.13 eV to 2.89 eV, ε₁ is negative for one polarisation and positive for another, and that is the widest of several such stretches. But to count as hyperbolic it has to be larger in size than ε₂ in both, and no such range is 0.05 eV wide. Within that stretch it comes nearest at 2.60 eV, where ε is 4.5 + 12i across c and −4.4 + 12i along c."]}, "run_times": {"this_property": ["r²SCAN single point with independent-particle optics (6 atoms, 490 k-points, 245-point k-mesh for the optics, 102 bands, k·p interpolation between the k-points): 59 s on 4 vCPUs (Intel Xeon)."]}}